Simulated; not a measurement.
{"series": "MoCl* → Mo* + Cl*, on the clean faces of conductors", "what_changes": "the face", "about": "These values are gathered from the members' own records, and the series may have further members that aren't given here. A pair of members is compared in the methods that have both. The methods disagree on it if two put it in opposite orders, each by more than any stated margin, and it's otherwise too close to tell if one is within that margin. Signs are counted likewise. A percentage is null where the mean size is within the margin. Agreement between methods doesn't show that they're right.", "quantities": [{"quantity": "the reaction's energy, in eV", "methods_and_checks": ["Plane-wave PAW DFT. rev-vdW-DF2 made the structures and vibrations, from starts that learned potentials proposed, and r²SCAN+rVV10, optB88-vdW and RPBE are single points on those structures. optB88-vdW is close kin to rev-vdW-DF2, so their agreement shows little, and RPBE has no dispersion, so it binds large fragments too weakly. A star marks what is adsorbed. Each fragment is alone in its cell on a clean face, where a film that grows is crowded and rough. Energies are electronic, with no zero-point energy unless they say so. Against 9 binding energies of H, O and small molecules on Ru, Rh and Ir, derived from measurements, the mean absolute error was 0.33 eV (29% of the mean size) in rev-vdW-DF2, 0.49 (43%) in r²SCAN+rVV10, 0.33 (29%) in optB88-vdW and 0.29 (25%) in RPBE. In rev-vdW-DF2, all of them were too strong. RPBE's error is mostly that of NH₃ and two alkanes, which it binds too weakly or not at all. In rev-vdW-DF2, 7 differences between them of over 0.2 eV (0.61 on average) were 25% off, and 100% had the right sign. So rev-vdW-DF2 missed our pass mark (0.2 eV and 25%, with differences under 50% off and 85% right in sign). Trends between faces are barely tested. No measured case had a halogen, a precursor or a large ligand, or was on Mo or a compound. In all 26 whole reactions that were checked against tabulated enthalpies (of metal halides, carbonyls and RuO₄), all four methods put the way from the gaseous precursor to the film too far uphill, by a mean 1.6 to 1.9 eV a molecule (47% to 57% of the mean size). Their spread doesn't show this error, and how it's shared among the steps is unknown."], "members": [{"member": "Mo(110)", "rev-vdW-DF2": -0.3, "r²SCAN+rVV10": -0.32, "optB88-vdW": -0.28, "RPBE": -0.19}, {"member": "Mo(111)", "rev-vdW-DF2": 0.15, "r²SCAN+rVV10": 0.15, "optB88-vdW": 0.14, "RPBE": 0.24}, {"member": "Mo(321)", "rev-vdW-DF2": -0.07, "r²SCAN+rVV10": -0.05, "optB88-vdW": -0.1, "RPBE": -0.13}, {"member": "Mo₃Si(110)", "rev-vdW-DF2": 0.91, "r²SCAN+rVV10": 1.0, "optB88-vdW": 0.93, "RPBE": 1.07}, {"member": "Mo₅Si₃(110)", "rev-vdW-DF2": 0.59, "r²SCAN+rVV10": 0.63, "optB88-vdW": 0.61, "RPBE": 0.8}, {"member": "hexagonal MoSi₂(10-11)", "rev-vdW-DF2": 0.74, "r²SCAN+rVV10": 0.94, "optB88-vdW": 0.71, "RPBE": 1.01}, {"member": "tetragonal MoSi₂(110)", "rev-vdW-DF2": 0.68, "r²SCAN+rVV10": 0.81, "optB88-vdW": 0.68, "RPBE": 0.89}, {"member": "tetragonal MoSi₂(112)", "rev-vdW-DF2": 0.62, "r²SCAN+rVV10": 0.63, "optB88-vdW": 0.62, "RPBE": 0.61}, {"member": "β-Mo₂N(001)", "rev-vdW-DF2": 0.43, "r²SCAN+rVV10": 0.54, "optB88-vdW": 0.42, "RPBE": 0.76}], "agreement": {"margin": 0.05, "all methods but RPBE": {"on_each_member's_sign": {"agree": 8, "disagree": 0, "too_close_to_tell": 1}, "on_each_pair's_order": {"agree": 34, "disagree": 0, "too_close_to_tell": 2}}, "all methods": {"on_each_member's_sign": {"agree": 8, "disagree": 0, "too_close_to_tell": 1}, "on_each_pair's_order": {"agree": 32, "disagree": 1, "too_close_to_tell": 3}}, "r²SCAN+rVV10 against rev-vdW-DF2": {"on_each_member's_sign": {"agree": 8, "disagree": 0, "too_close_to_tell": 1}, "on_each_pair's_order": {"agree": 35, "disagree": 0, "too_close_to_tell": 1}, "mean_difference": 0.0644, "mean_absolute_difference_as_percent_of_the_mean_size": 13.8, "mean_absolute_difference_in_changes_between_members_as_percent_of_their_mean_size": 18.1}, "optB88-vdW against rev-vdW-DF2": {"on_each_member's_sign": {"agree": 9, "disagree": 0}, "on_each_pair's_order": {"agree": 34, "disagree": 0, "too_close_to_tell": 2}, "mean_difference": -0.00222, "mean_absolute_difference_as_percent_of_the_mean_size": 3.1, "mean_absolute_difference_in_changes_between_members_as_percent_of_their_mean_size": 4.9}, "RPBE against rev-vdW-DF2": {"on_each_member's_sign": {"agree": 9, "disagree": 0}, "on_each_pair's_order": {"agree": 33, "disagree": 1, "too_close_to_tell": 2}, "mean_difference": 0.146, "mean_absolute_difference_as_percent_of_the_mean_size": 32.3, "mean_absolute_difference_in_changes_between_members_as_percent_of_their_mean_size": 32.2}}}, {"quantity": "the barrier, as the rise from the reactants to the highest of them, the top and the products, in eV", "methods_and_checks": ["Plane-wave PAW DFT. rev-vdW-DF2 made the structures and vibrations, from starts that learned potentials proposed, and r²SCAN+rVV10, optB88-vdW and RPBE are single points on those structures. optB88-vdW is close kin to rev-vdW-DF2, so their agreement shows little, and RPBE has no dispersion, so it binds large fragments too weakly. A star marks what is adsorbed. Each fragment is alone in its cell on a clean face, where a film that grows is crowded and rough. Energies are electronic, with no zero-point energy unless they say so. Against 15 barriers of small molecules on Ru, Rh, Ir and NiAl, derived from measurements (three are those of functionals that match molecular beams, one of them RPBE), the mean absolute error was 0.41 eV (46% of the mean size) in rev-vdW-DF2, 0.50 (55%) in r²SCAN+rVV10, 0.35 (39%) in optB88-vdW and 0.16 (18%) in RPBE. On average rev-vdW-DF2 put the 7 from the gas 0.56 eV (77%) too low, the 5 splittings on the surface 0.29 eV (31%) too low and the 3 recombinations 0.28 eV (22%) too high. In rev-vdW-DF2, 29 differences between them of over 0.2 eV (0.87 on average) were 58% off, and 86% had the right sign. So rev-vdW-DF2 missed our pass mark (0.2 eV and 25%, with differences under 50% off and 85% right in sign). RPBE met it. Trends between faces are barely tested. No measured case had a halogen, a precursor or a large ligand, or was on Mo or a silicide. In all 26 whole reactions that were checked against tabulated enthalpies (of metal halides, carbonyls and RuO₄), all four methods put the way from the gaseous precursor to the film too far uphill, by a mean 1.6 to 1.9 eV a molecule (47% to 57% of the mean size). Their spread doesn't show this error, and how it's shared among the steps is unknown."], "members": [{"member": "Mo(110)", "rev-vdW-DF2": 0.09, "r²SCAN+rVV10": 0.08, "optB88-vdW": 0.09, "RPBE": 0.14}, {"member": "Mo(111)", "rev-vdW-DF2": 0.39, "r²SCAN+rVV10": 0.41, "optB88-vdW": 0.39, "RPBE": 0.52}, {"member": "Mo(321)", "rev-vdW-DF2": 0.25, "r²SCAN+rVV10": 0.3, "optB88-vdW": 0.22, "RPBE": 0.24}, {"member": "Mo₃Si(110)", "rev-vdW-DF2": 0.98, "r²SCAN+rVV10": 1.1, "optB88-vdW": 0.98, "RPBE": 1.15}, {"member": "Mo₅Si₃(110)", "rev-vdW-DF2": 1.43, "r²SCAN+rVV10": 1.49, "optB88-vdW": 1.47, "RPBE": 1.59}, {"member": "hexagonal MoSi₂(10-11)", "rev-vdW-DF2": 1.31, "r²SCAN+rVV10": 1.35, "optB88-vdW": 1.32, "RPBE": 1.33}, {"member": "tetragonal MoSi₂(110)", "rev-vdW-DF2": 0.84, "r²SCAN+rVV10": 0.96, "optB88-vdW": 0.85, "RPBE": 1.07}, {"member": "tetragonal MoSi₂(112)", "rev-vdW-DF2": 1.07, "r²SCAN+rVV10": 1.17, "optB88-vdW": 1.07, "RPBE": 1.15}, {"member": "β-Mo₂N(001)", "rev-vdW-DF2": 0.55, "r²SCAN+rVV10": 0.54, "optB88-vdW": 0.52, "RPBE": 0.82}], "agreement": {"margin": 0.05, "all methods but RPBE": {"on_each_member's_sign": {"agree": 9, "disagree": 0}, "on_each_pair's_order": {"agree": 36, "disagree": 0}}, "all methods": {"on_each_member's_sign": {"agree": 9, "disagree": 0}, "on_each_pair's_order": {"agree": 35, "disagree": 0, "too_close_to_tell": 1}}, "r²SCAN+rVV10 against rev-vdW-DF2": {"on_each_member's_sign": {"agree": 9, "disagree": 0}, "on_each_pair's_order": {"agree": 36, "disagree": 0}, "mean_difference": 0.0544, "mean_absolute_difference_as_percent_of_the_mean_size": 7.7, "mean_absolute_difference_in_changes_between_members_as_percent_of_their_mean_size": 10.6}, "optB88-vdW against rev-vdW-DF2": {"on_each_member's_sign": {"agree": 9, "disagree": 0}, "on_each_pair's_order": {"agree": 36, "disagree": 0}, "mean_difference": 0.0, "mean_absolute_difference_as_percent_of_the_mean_size": 1.7, "mean_absolute_difference_in_changes_between_members_as_percent_of_their_mean_size": 4.1}, "RPBE against rev-vdW-DF2": {"on_each_member's_sign": {"agree": 9, "disagree": 0}, "on_each_pair's_order": {"agree": 35, "disagree": 0, "too_close_to_tell": 1}, "mean_difference": 0.122, "mean_absolute_difference_as_percent_of_the_mean_size": 16.2, "mean_absolute_difference_in_changes_between_members_as_percent_of_their_mean_size": 20.0}}}]}